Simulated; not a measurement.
{"formula": "La3Au3Bi4", "space_group": "I-43d", "property": "Mössbauer parameters", "of": {"nucleus": "197Au"}, "method": {"name": "r²SCAN+rVV10", "program": "dft", "known_error": "Those of linear gold(I) were 11 to 38% too small, and those of square-planar gold(III) up to 1.9 mm/s off, most of all where the measured one is near zero."}, "notes": ["Spin–orbit coupling is left out, which can move the gradients at and beside Au and Bi. In our tests it moved some heavy elements' by next to nothing, and Bi's in Bi₂Se₃ by over half.", "The line was fitted to shifts from −1.47 to +2.45 mm/s, so one outside that range may be further off.", "The remaining notes are on the crystal's structure and ground state.", "The ground state's band edges weren't searched for again with spin–orbit coupling, so its gap with that may be too wide. The ground state's two gaps alone don't show whether spin–orbit coupling has inverted the bands.", "Without spin–orbit coupling, the gap in r²SCAN+rVV10 of a compound of Pb, Bi or Po can be far wider than the real one, as it is in PbTe and Bi₂Te₃.", "With spin–orbit coupling a gap in r²SCAN+rVV10 is usually too narrow, unless the bands are inverted, so it needn't be nearer the real one than the gap without."], "values": {"sites": {"Au": {"isomer_shift_mm_per_s": null, "quadrupole_splitting_mm_per_s": -0.3, "Vzz_1e21_V_per_m2": -2.87, "asymmetry": 0, "Vzz_axis": "along ⟨100⟩"}}}, "structure": {"cell": {"a": 10.334}, "sites": [["La", "12a", 0.375, 0, 0.25], ["Au", "12b", 0.875, 0, 0.25], ["Bi", "16c", 0.0874, 0.0874, 0.0874]], "relaxed_in": "r²SCAN+rVV10", "starting_structure": "a calculated one from the Materials Project"}, "ground_state": {"method": "r²SCAN+rVV10", "program": "dft", "energy_above_hull_meV_per_atom": 0, "magnetic_order": "none"}, "notes_on_the_results": {"notes": ["The parameters are for atoms at rest. Velocities are for the γ ray of 77.3 keV. The splitting has the sign of eQVzz, for the ground level's tabulated quadrupole moment Q of +547 mb (Stone, IAEA, INDC(NDS)-0833, 2021).", "At Au the isomer shift comes out as +3.75 mm/s.", "By Löwdin's projections in the DFT code, Au's d orbitals hold 9.60 electrons, and dxy + dx²−y² − (dxz + dyz)/2 − dz² is +0.01, with z along the axis of Vzz. These counts move charge from anions to cations, so they compare only between sites with like neighbours, and to about 0.03 electron. A positive imbalance makes Vzz more positive, but uneven p orbitals, which aren't counted, often outweigh it.", "The isomer shift is against a source in Pt, from the density at the nucleus by a straight line that is fitted to the measured shifts of 12 sites. It misses those by nearly a fifth of their range, so the shift isn't given as a value."]}, "run_times": {"this_property": ["r²SCAN+rVV10 single point with electric field gradients (20 atoms, 5×5×5 k-mesh): 28 s on 4 vCPUs (Intel Xeon).", "r²SCAN+rVV10 single point (20 atoms, 5×5×5 k-mesh): 68 s on 4 vCPUs (AMD EPYC).", "Together these used 6.4 vCPU-minutes."]}}